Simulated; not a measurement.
{"formula": "MnGeP2", "space_group": "I-42d", "property": "the gap in a hybrid made for molecules, with unscreened exchange at long range", "method": {"name": "a long-range corrected hybrid, starting from the crystal as relaxed in r²SCAN", "program": "dft", "settings": {"hybrid": "CAM-B3LYP"}, "run_in": "CAM-B3LYP", "as_run": ["The DFT code calculated the crystal as relaxed in r²SCAN, with no atom moved and in its magnetic order, in CAM-B3LYP, which has 19% exact exchange at short range and 65% at long range, with parameters fitted to molecules."], "in_general": "CAM-B3LYP (Yanai et al., 2004) and LC-ωPBE (Vydrov and Scuseria, 2006) lack a crystal's screening. Spin–orbit coupling and zero-point motion are left out. Allowing for those, in our tests CAM-B3LYP's gaps were 1 to 3 eV too wide in semiconductors and main-group oxides, and LC-ωPBE's 4 to 5, reaching 5 and 7 with partly filled d shells. CAM-B3LYP was within about 1 eV in alkali halides and alkaline-earth fluorides. The DFT code gives the levels and the moments. Our own scripts find the band edges, taking levels between the k-mesh's points from a like hybrid of shorter range."}, "notes": ["The DFT code calculated the crystal as relaxed in r²SCAN, with no atom moved and in its magnetic order, in CAM-B3LYP, which has 19% exact exchange at short range and 65% at long range, with parameters fitted to molecules."], "values": {"band_gap_by_CAM-B3LYP_in_eV": 4.48}, "structure": {"cell": {"a": 5.578, "c": 10.585}, "sites": [["Mn", "4a", 0, 0, 0], ["Ge", "4b", 0, 0, 0.5], ["P", "8d", 0.2631, 0.25, 0.125]], "relaxed_in": "r²SCAN", "starting_structure": "a calculated one from the Alexandria database"}, "notes_on_the_results": {"notes": ["Band gap (CAM-B3LYP): 4.48 eV, indirect, from Γ to the zone-boundary point k = (0, 0, 1). The least direct gap is 5.09 eV, at Γ. r²SCAN's own gap is 1.11 eV, and its least direct gap is 1.41 eV. Here k is in the reciprocal axes of the conventional cell.", "Moments in CAM-B3LYP: Mn 4.13 (3.91 before) μB, with a net moment of 0.00 μB per formula unit."]}, "run_times": {"this_calculation": ["CAM-B3LYP single point (8 atoms, 75 k-points, spin-polarised): 76 s on 16 vCPUs (AMD EPYC).", "The DFT code, double-range-separated hybrid single point with band energies (8 atoms, 75 k-points, bands at 6 k-points, spin-polarised): 2.6 min on 16 vCPUs (Intel Xeon).", "Together these used 62 vCPU-minutes."]}}